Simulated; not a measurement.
{"formula": "MnFeAlS4", "space_group": "P4_122", "property": "refractive index and optical absorption", "method": {"name": "r²SCAN by independent particles, moved to HSE06's gap, without excitons, local fields, phonons or spin–orbit coupling", "program": "dft", "known_error": "Our tests don't cover a spectrum that fails its checks."}, "notes": ["Optical spectrum by independent particles, in the DFT code with r²SCAN, without excitons, local fields, phonons or spin–orbit coupling. Every transition is moved up by 1.07 eV, which makes the least direct gap 1.13 eV, as in HSE06. That is also its band gap.", "HSE06 can open a false gap in a magnetic chalcogenide, pnictide or intermetallic compound of V, Cr, Fe, Co or Ni that is really a metal, or make a real gap far too wide: in one of our tests three times the measured one.", "The remaining notes are on the crystal's structure and ground state.", "r²SCAN's large moments can open a gap in a chalcogenide or pnictide of Fe, Co or Ni that is really a metal, as FeSe is, though a real gap may also be over twice as wide.", "r²SCAN can choose the wrong magnetic order, or give one to a crystal that really has none."], "caution": "Some of these results are doubtful; see the notes after them.", "structure": {"cell": {"a": 7.162, "c": 10.089}, "sites": [["Mn", "4c", 0.2527, 0.2527, 0.375], ["Fe", "4a", 0, 0.2439, 0], ["Al", "4b", 0.5, 0.2495, 0], ["S", "8d", 0.0167, 0.2537, 0.7563], ["S", "8d", 0.2522, 0.4793, 0.9887]], "relaxed_in": "r²SCAN", "starting_structure": "a calculated one from the Open Quantum Materials Database"}, "values": {"refractive_index_at_589_nm": null, "onset_of_direct_absorption_at_1_per_μm_eV": null}, "ground_state": {"method": "r²SCAN", "program": "dft", "energy_above_hull_meV_per_atom": 35, "magnetic_order": "ferrimagnetic"}, "notes_on_the_results": {"notes": ["The unshifted direct gap is under 0.15 eV. The dipoles grow as one over that gap, and a shift doesn't shrink them, so the absorption near the edge can be far too high. So none of the figures in these notes is given as a value.", "The transition across r²SCAN's least direct gap, at Γ, is weak: its Kane energy 2|p|²/m is 0.10 eV, as a mean over polarisations (0.09 across c and 0.11 along c). That is summed over the 3 transitions within about 0.03 eV of the lowest. The first one at that point whose mean Kane energy is 1 eV or more lies 2.02 eV higher.", "Averaged over polarisations, absorption reaches 1 per μm (10⁴ cm⁻¹) at 1.13 eV, which is at the band gap of 1.13 eV, and 10 per μm at 1.62 eV. At 589 nm (2.10 eV) it is 22 per μm.", "Up to 8 eV, the mean ε₂, smoothed by 0.1 eV, has peaks of 6.4 at 2.2 eV, 6.2 at 3.6 eV, 7.0 at 4.4 eV and 5.6 at 5.6 eV.", "With the ions held, the mean permittivity is 8.98 in the static limit, for a long-wave index of 3.00 and a birefringence of 0.001. At 589 nm the mean refractive index is 3.16 (3.17 across c and 3.15 along c), with a birefringence of 0.021. That photon's energy lies above the direct gap, so the index there is the real part of a complex one, and can change fast with the wavelength. The mean index doesn't rise from 656 nm to 486, where it is 3.30 and 2.62, so it has no Abbe number.", "Sunlight (AM1.5G) offers 43.3 mA/cm² above the band gap of 1.13 eV, of which a film 500 nm thick on a mirror, with no reflection at its front, absorbs 40.9. With only the radiative loss of a perfect absorber with that gap, the film's efficiency would be 31.5%.", "The shift exceeds the gap that it corrects, so the strength of the absorption near the edge is uncertain. In a magnet one shift for all transitions is crude, and those within an ion's own shell, which colour many such crystals, are missing."]}, "run_times": {"this_property": ["HSE06 single point with band energies (28 atoms, 18 k-points, bands at 5 k-points, spin-polarised): 92 s on 16 vCPUs (AMD EPYC).", "r²SCAN single point with independent-particle optics (28 atoms, 245 k-points, 258 bands, k·p interpolation between the k-points, spin-polarised): 2.8 min on 16 vCPUs (AMD EPYC).", "r²SCAN single point with independent-particle optics (28 atoms, 245 k-points, 1 k-point for the optics, 74 empty bands, spin-polarised): 2.4 min on 16 vCPUs (AMD EPYC).", "Together these used 1.8 vCPU-hours."]}}